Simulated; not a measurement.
{"formula": "Ba2TiO4", "space_group": "I4/mmm", "property": "electronic permittivity and Born charges", "method": {"name": "HSE06 perturbation theory, with the ions held, on the structure from r²SCAN", "program": "dft", "known_error": "In our tests of HSE06 on 19 crystals without moments, the electronic permittivity was typically 2% from the measured one, and at worst 35% too low."}, "notes": ["The indices and the reflectance, at normal incidence, hold well below the gap and above the vibrations, and the polarisability is by Clausius and Mossotti's relation. A single permittivity is a mean over directions, and the single index and the reflectance follow from the mean electronic permittivity. The principal indices are listed lowest first, and the birefringence is their spread.", "Tensors have x along a and y in the plane of a and b, and a Born tensor is that of the atom at its site's listed position, with a row for each direction of the field. An element's sites are numbered in the structure's order.", "The remaining notes are on the crystal's structure and ground state.", "The gap in r²SCAN is typically 20 to 30% too narrow, by our tests."], "caution": "Some of these results are doubtful; see the notes after them.", "structure": {"cell": {"a": 4.006, "c": 13.346}, "sites": [["Ba", "4e", 0, 0, 0.3554], ["Ti", "2a", 0, 0, 0], ["O", "4c", 0, 0.5, 0], ["O", "4e", 0, 0, 0.1478]], "relaxed_in": "r²SCAN", "starting_structure": "a calculated one from the Alexandria database"}, "values": {"electronic_permittivity": 4.4, "refractive_index": 2.1, "principal_refractive_indices": [2.076, 2.11, 2.11], "birefringence": 0.034, "reflectance_below_the_gap": 0.126, "electronic_polarisability_Å3_per_formula_unit": 13.6, "electronic_permittivity_tensor": [[4.45, 0, 0], [0, 4.45, 0], [0, 0, 4.31]], "born_charges_e": [{"site": "Ba", "mean": 2.72, "tensor": [[2.67, 0, 0], [0, 2.67, 0], [0, 0, 2.81]]}, {"site": "Ti", "mean": 5.93, "tensor": [[6.39, 0, 0], [0, 6.39, 0], [0, 0, 5.02]]}, {"site": "O1", "mean": -2.95, "tensor": [[-2.15, 0, 0], [0, -5.11, 0], [0, 0, -1.59]]}, {"site": "O2", "mean": -2.73, "tensor": [[-2.24, 0, 0], [0, -2.24, 0], [0, 0, -3.73]]}]}, "measured": ["Measured on Ba2TiO4 (P21/c): refractive index 1.954 (at 589 nm, greatest principal value).", "Measured on Ba2TiO4 (P21/c): refractive index 1.891 (at 589 nm, least principal value)."], "ground_state": {"method": "r²SCAN", "program": "dft", "energy_above_hull_meV_per_atom": 15, "magnetic_order": "none"}, "notes_on_the_results": {"notes": ["The structure's stability wasn't tested in HSE06. In r²SCAN a vibration at Γ is imaginary, at 126i cm⁻¹.", "The remaining notes are on the crystal's structure and ground state.", "The crystal lies 15 meV per atom above another structure of this formula, a measured one (COD 2107242) in space group P2_1/c."]}, "run_times": {"this_property": ["HSE06 single point (7 atoms, 75 k-points): 9 s on 16 vCPUs (AMD EPYC).", "HSE06 DFPT permittivity and Born charges with their ground state (7 atoms, 75 k-points, 144-point k-mesh for the field's response in a reduced basis, 560-point k-mesh for the sum of the electric susceptibility, 3×3×3 k-mesh for the exact exchange in that response): 12 min on 16 vCPUs (AMD EPYC).", "Together these used 3.3 vCPU-hours."]}}